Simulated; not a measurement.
{"formula": "Cr3PtP4", "space_group": "Pm", "property": "a calculation that gave no result", "of": {"calculation": "magnetocrystalline anisotropy", "settings": {"functional": "r2SCAN", "self-consistent": false}}, "method": {"name": "magnetocrystalline anisotropy, for the crystal as relaxed in r²SCAN", "program": "dft"}, "notes": ["The remaining notes are on the crystal's structure and ground state.", "r²SCAN puts the magnetic metals Cr, Fe and Co too low in energy beside many of their compounds, so one that has been made can seem unstable, most of all where that element is among its competing phases.", "r²SCAN can give a metal moments that are too large, or that the real one lacks, and can choose the wrong order.", "r²SCAN's large moments on Cr made several metals' volumes over 5% too large in our tests."], "structure": {"cell": {"a": 5.372, "b": 3.475, "c": 5.988, "beta": 90.5}, "sites": [["Cr", "1a", 0, 0, 0], ["Cr", "1a", 0.4998, 0, 0.0855], ["Cr", "1b", 0.519, 0.5, 0.4859], ["Pt", "1b", 0.017, 0.5, 0.5888], ["P", "1a", 0.3225, 0, 0.7172], ["P", "1a", 0.8052, 0, 0.3609], ["P", "1b", 0.2253, 0.5, 0.1975], ["P", "1b", 0.6879, 0.5, 0.8705]], "relaxed_in": "r²SCAN", "starting_structure": "a guess, made by putting other elements into another crystal's structure, and relaxing or resizing it with learned potentials"}, "ground_state": {"method": "r²SCAN", "program": "dft", "energy_above_hull_meV_per_atom": 122, "magnetic_order": "ferrimagnetic"}, "notes_on_the_results": {"notes": ["The anisotropy is not settled, since the spins' response to spin–orbit coupling comes out unstable. An unstable response may be the method's fault, or the calculated collinear order may be no minimum."]}, "run_times": {"this_calculation": ["r²SCAN single point with force-theorem magnetic anisotropy, stopped by an error, 3 runs (8 atoms, 360 k-points, spin-polarised): 70 s to 1.9 min each on 16 vCPUs, summing to 4.4 min."]}}